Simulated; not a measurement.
{"formula": "BaCuSF", "space_group": "P4/nmm", "property": "the band gap in LAK, TASK, mTASK or HLE17, semilocal stand-ins for a hybrid", "method": {"name": "a meta-GGA made for gaps, starting from the crystal as relaxed in r²SCAN", "program": "VASP 6.6.1", "settings": {"functional": "mTASK"}, "run_in": "mTASK", "in_general": "Each meta-GGA is self-consistent on the ground state's structure and magnetic order, without spin–orbit coupling. Against measured gaps, our mean signed errors for s–p semiconductors and for insulators over 4.5 eV were: TASK +0.1 and −0.5 eV, mTASK +0.4 and +0.5, LAK −0.2 and −2.4, HLE17 −0.3 and −1.7, and r²SCAN −0.6 and −2.5. All were low for oxides with empty d shells, and TASK averaged −0.7 in oxides and fluorides. VASP gives the levels, and our own scripts find the band edges. Any check in GPAW calls Libxc through a wrapper of our own for LAK and HLE17, and makes some of its PAW files afresh."}, "structure": {"origin_choice": 2, "cell": {"a": 4.092, "c": 9.071}, "sites": [["Ba", "2c", 0.25, 0.25, 0.3209], ["Cu", "2a", 0.75, 0.25, 0], ["S", "2c", 0.25, 0.25, 0.8568], ["F", "2b", 0.75, 0.25, 0.5]], "relaxed_in": "r²SCAN", "starting_structure": "a calculated one from the Materials Project"}, "values": {"band_gap_in_mTASK_in_eV": 2.61, "excess_of_the_least_direct_gap_over_the_band_gap_in_mTASK_in_eV": 0}, "notes_on_the_results": {"notes": ["Band gap in mTASK, by VASP, on the structure that r²SCAN gave: 2.61 eV, direct, at Γ.", "Band gap in r²SCAN itself, by our DFT code in the ground state: 1.86 eV, direct, at Γ."]}, "run_times": {"this_calculation": ["VASP, mTASK ground state and band-edge search (8 atoms, 64 k-points): 5.0 min on 16 vCPUs (AMD EPYC)."]}}